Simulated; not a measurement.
{"formula": "Ca2Ge3O8", "space_group": "C2/m", "property": "point defect", "of": {"defect": "interstitial Ge"}, "method": {"name": "HSE06 supercell at one k-point, with the atoms held where r²SCAN left them after a search in PBEsol, and corrected for its size", "program": "VASP 6.6.1, with our DFT code for the band gap and the permittivities, and pydefect 0.10.1 for the correction"}, "notes": ["Charges from +4 to −2 were calculated, in a supercell of 78 atoms whose images lie 9.8 Å apart. There, at one mean-value k-point, away from Γ, VASP relaxed 26 defect structures with PBEsol, and then, with r²SCAN, the best at each charge that the defect held. A relaxation stops, often at its first step in the second functional, once it is predicted to gain under 4 meV more in the first or 8 meV in the second, and that gain is counted. One that runs out of steps may have up to 50 meV left. The size correction (after Kumagai and Oba) uses a static permittivity of 8.2 to 12.4 by axis.", "Each charge's spin was chosen at a k-point that splits degenerate levels, and in PBEsol unless another came close there, so a higher one may be the true one. Only its likeliest places were calculated, so a lower one may have been missed. Only the nearest neighbours are listed, so longer bonds may be left out.", "The remaining notes are on the crystal's structure and ground state.", "The gap in r²SCAN is typically 20 to 30% too narrow, by our tests."], "caution": "Some of these results are doubtful; see the notes after them.", "structure": {"cell": {"a": 11.143, "b": 5.88, "c": 4.92, "beta": 110.17}, "sites": [["Ca", "4i", 0.2771, 0, 0.8354], ["Ge", "2a", 0, 0, 0], ["Ge", "4h", 0, 0.2642, 0.5], ["O", "4i", 0.0972, 0, 0.4031], ["O", "4i", 0.3948, 0, 0.5387], ["O", "8j", 0.0983, 0.2205, 0.8899]], "relaxed_in": "r²SCAN", "starting_structure": "a calculated one from the Open Quantum Materials Database"}, "values": {"host_band_gap_eV": 5.06, "stable_charges": [4, 2, 1, -2], "further_charges_may_be_stable": true, "transition_levels": [{"charges": "+4/+2", "above_valence_band_eV": 2.99, "below_conduction_band_eV": 2.07}, {"charges": "+2/+1", "above_valence_band_eV": 3.53, "below_conduction_band_eV": 1.52}, {"charges": "+1/-2", "above_valence_band_eV": 4.24, "below_conduction_band_eV": 0.82}]}, "ground_state": {"method": "r²SCAN", "program": "our DFT code", "energy_above_hull_meV_per_atom": 18, "magnetic_order": "none"}, "notes_on_the_results": {"notes": ["VASP then ran HSE06 on eight of the defect's structures and on the perfect cell, with the atoms held. Those are the states that were stable in r²SCAN or might become so, and the hybrid hasn't tested any other charge. The valence-band top is the perfect cell's highest level, moved by r²SCAN's step from its k-point to the true top, and the gap of 5.1 eV is HSE06's by our DFT code.", "As the Fermi level rises through the gap, the defect's charge goes from +4 to +2, then +1, then −2. (+4/+2) lies 2.99 eV above the valence-band top and 2.07 eV below the conduction-band bottom. It takes more than one electron at once (negative U), and there the charge +3 lies 0.82 eV higher. (+2/+1) lies 3.53 eV above the valence-band top and 1.52 eV below the conduction-band bottom. (+1/−2) lies 4.24 eV above the valence-band top and 0.82 eV below the conduction-band bottom. It takes more than one electron at once (negative U), and there the charge 0 lies 0.15 eV higher and −1 lies 0.09 eV higher.", "Counting from the valence-band top, the study from r²SCAN's energies, in the same gap, has (+4/+2) at 2.89 eV; (+2/+1) at 3.48 eV; (+1/−1) at 4.22 eV; (−1/−2) at 4.29 eV.", "At a charge of +2, it has 2 O at 1.82 to 1.99 Å, and one Ca atom has moved 1.6 Å away from it. At a charge of +1, with one unpaired electron and 63% of the atoms' spin on one Ge, it has 2 O at 1.88 to 1.97 Å, and one Ca atom has moved 1.4 Å away from it. At a charge of +4, it has 6 O at 1.91 Å. At a charge of −2, it has 1 O at 1.83 Å, and one O atom has moved 1.3 Å off its site.", "HSE06 often makes so wide a gap too narrow, by a few tenths of an eV or, in the widest, by over 2 eV, so levels may lie further from one edge or both than is given, and one just inside the true gap may be missed."], "on_the_method": {"known_error": "This sort of defect wasn't checked systematically, but donors' levels deeper than 0.1 eV were 0.3 eV from measured ones on average, and anion vacancies' 0.5 eV."}}, "run_times": {"this_property": ["Our DFT code, r²SCAN single point (13 atoms, 60 k-points): 5 s on 4 vCPUs (Intel Xeon).", "Our DFT code, HSE06 single point with band energies (13 atoms, 32 k-points, bands at 4 k-points): 42 s on 16 vCPUs (AMD EPYC).", "Our DFT code, r²SCAN single point with band energies (13 atoms, 135 k-points, bands at 4 k-points): 11 s on 4 vCPUs (AMD EPYC).", "Our DFT code, r²SCAN DFPT Γ-point phonons, permittivity and Born charges with their ground state (13 atoms, 60 k-points, further k-points of its own for the field's response): 46 s on 4 vCPUs (Intel Xeon 6975P-C).", "pydefect, finite-size charge corrections, 39 runs: 2 to 5 s each on 4 vCPUs (AMD EPYC), summing to 1.7 min.", "Its runs, timed or not, include those on the perfect crystal, and the semilocal search for the defect's structures."]}}